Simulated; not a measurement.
{"material": "amorphous Sr₀.₅Ta₀.₅O₁.₀₇N₀.₄₆ on 4H-SiC", "family": "amorphous insulators on GaN and silicon carbide", "design": {"channel": "4H-SiC", "host": "Ta", "guest": "Sr", "share": 0.5, "nitrogen": 0.3}, "what": "one periodic stack of amorphous Sr₀.₅Ta₀.₅O₁.₀₇N₀.₄₆ and 4H-SiC(0001), with two interfaces", "formula": "Sr19Ta19C120H24N21O47Si120", "method": "Quenched from the melt with the learned potential PET-MAD, and partly relaxed in r²SCAN with the channel's inner planes held. The barriers use this stack's line-up, HSE06 edges for the channel, and dielectric-dependent PBE0 edges for the vibrating glass. The channel is two mirrored halves, whose backs are capped with hydrogen and face each other across a gap.", "check_against_measurements": {"summary": "Barriers for holes were compared with 18 photoemission values from three groups, mostly of simple oxides on GaN. A change of insulator within one group's values was 0.63 eV off, against 1.03 eV for predicting no change, but among the metal oxides alone it was hardly better than predicting no change. Barriers for electrons failed the same check (1.6 eV off, no better than no change), and oxynitrides, the interface's own dipole and the other properties are unchecked.", "properties": {"barrier for holes": {"bar": "missed, with an error in a change of 0.63 eV, where 0.5 was allowed and predicting no change gives 1.03", "least_change_taken_as_resolved": "0.65 eV"}}, "failed": {"barrier for electrons": "an error in a change of 1.63 eV, against a bar of 0.50 and 1.60 for predicting no change"}}, "known_limit": "Against 12 measured cases on GaN and SiC, ten of this method's conduction edges were within about 0.8 eV, as often high as low. MgO's was about 3 eV too low, and that of an oxide of Al and Ti 1.5 eV too high. So a change in the barrier for electrons between insulators was no better than predicting none.", "caveats": ["By our own rule, a cell is partly crystallised if its cations' strongest Bragg peak is over half a perfect crystal's. Glassy ones have 0.15 to 0.4 of it, and some lie between.", "The hybrid's gaps of these glasses can miss those of real films by about 2 eV either way. Silica's is 9.9 eV against a measured 8.9 (Afanas'ev and Stesmans, 2000), and MgO's barriers on GaN are 2.3 eV for holes and 0.1 for electrons, against a measured 1.2 and 2.8 (Supardan and colleagues, 2019)."], "quench_ps": 13.8, "partly_crystallised": false, "strongest_bragg_peak_of_the_cations": 0.265, "barriers_ev": {"electrons": 0.066, "holes": 1.48}, "r2scan_gap_at_one_k_point_ev": 1.576, "largest_force_left_ev_angstrom": 0.056, "structure_from_learned_potential": {"lattice_angstrom": [[9.228, 5.328, 0.0], [-9.228, 5.328, 0.0], [0.0, 0.0, 47.945]], "sites_fractional": [["Si", 0.0018, 0.4956, 0.5734], ["Si", 0.164, 0.8317, 0.5729], ["Si", 0.9983, 0.9982, 0.5735], ["Si", 0.1683, 0.3285, 0.574], ["Si", 0.3295, 0.6619, 0.5716], ["Si", 0.3432, 0.1671, 0.5731], ["Si", 0.501, 0.4977, 0.5739], ["Si", 0.6663, 0.8331, 0.571], ["Si", 0.4976, 0.9983, 0.563], ["Si", 0.6707, 0.3418, 0.5718], ["Si", 0.8357, 0.665, 0.5709], ["Si", 0.8333, 0.1658, 0.5724], ["C", 0.1662, 0.6658, 0.5592], ["C", 0.3307, 0.9968, 0.5576], ["C", 0.1696, 0.1619, 0.5602], ["C", 0.3347, 0.498, 0.5594], ["C", 0.4983, 0.8304, 0.558], ["C", 0.5028, 0.3358, 0.5586], ["C", 0.6666, 0.6653, 0.5589], ["C", 0.8334, 0.9992, 0.5588], ["C", 0.6655, 0.1687, 0.559], ["C", 0.8376, 0.5001, 0.558], ["C", 0.9996, 0.8339, 0.559], ["C", 0.0011, 0.33, 0.5589], ["Si", 0.1658, 0.6658, 0.5196], ["Si", 0.3317, 0.9994, 0.5182], ["Si", 0.1669, 0.1658, 0.5202], ["Si", 0.3331, 0.4988, 0.5198], ["Si", 0.4993, 0.8317, 0.5181], ["Si", 0.5002, 0.3346, 0.5194], ["Si", 0.6665, 0.666, 0.5194], ["Si", 0.8346, 0.0001, 0.5194], ["Si", 0.6674, 0.1684, 0.5185], ["Si", 0.8343, 0.5002, 0.5191], ["Si", 0.9998, 0.8337, 0.5195], ["Si", 0.0008, 0.3329, 0.5198], ["C", 0.1667, 0.5, 0.506], ["C", 0.3333, 0.8333, 0.506], ["C", 0.1667, 1.0, 0.506], ["C", 0.3333, 0.3333, 0.506], ["C", 0.5, 0.6667, 0.506], ["C", 0.5, 0.1667, 0.506], ["C", 0.6667, 0.5, 0.506], ["C", 0.8333, 0.8333, 0.506], ["C", 0.6667, 1.0, 0.506], ["C", 0.8333, 0.3333, 0.506], ["C", 0.0, 0.6667, 0.506], ["C", 0.0, 0.1667, 0.506], ["Si", 0.1667, 0.5, 0.4665], ["Si", 0.3333, 0.8333, 0.4665], ["Si", 0.1667, 1.0, 0.4665], ["Si", 0.3333, 0.3333, 0.4665], ["Si", 0.5, 0.6667, 0.4665], ["Si", 0.5, 0.1667, 0.4665], ["Si", 0.6667, 0.5, 0.4665], ["Si", 0.8333, 0.8333, 0.4665], ["Si", 0.6667, 1.0, 0.4665], ["Si", 0.8333, 0.3333, 0.4665], ["Si", 0.0, 0.6667, 0.4665], ["Si", 0.0, 0.1667, 0.4665], ["C", 0.1667, 0.6667, 0.4534], ["C", 0.3333, 0.0, 0.4534], ["C", 0.1667, 0.1667, 0.4534], ["C", 0.3333, 0.5, 0.4534], ["C", 0.5, 0.8333, 0.4534], ["C", 0.5, 0.3333, 0.4534], ["C", 0.6667, 0.6667, 0.4534], ["C", 0.8333, 0.0, 0.4534], ["C", 0.6667, 0.1667, 0.4534], ["C", 0.8333, 0.5, 0.4534], ["C", 0.0, 0.8333, 0.4534], ["C", 0.0, 0.3333, 0.4534], ["Si", 0.1667, 0.6667, 0.414], ["Si", 0.3333, 0.0, 0.414], ["Si", 0.1667, 0.1667, 0.414], ["Si", 0.3333, 0.5, 0.414], ["Si", 0.5, 0.8333, 0.414], ["Si", 0.5, 0.3333, 0.414], ["Si", 0.6667, 0.6667, 0.414], ["Si", 0.8333, 0.0, 0.414], ["Si", 0.6667, 0.1667, 0.414], ["Si", 0.8333, 0.5, 0.414], ["Si", 0.0, 0.8333, 0.414], ["Si", 0.0, 0.3333, 0.414], ["C", 1.0, 0.5, 0.401], ["C", 0.1667, 0.8333, 0.401], ["C", 0.0, 0.0, 0.401], ["C", 0.1667, 0.3333, 0.401], ["C", 0.3333, 0.6667, 0.401], ["C", 0.3333, 0.1667, 0.401], ["C", 0.5, 0.5, 0.401], ["C", 0.6667, 0.8333, 0.401], ["C", 0.5, 1.0, 0.401], ["C", 0.6667, 0.3333, 0.401], ["C", 0.8333, 0.6667, 0.401], ["C", 0.8333, 0.1667, 0.401], ["Si", 1.0, 0.5, 0.3615], ["Si", 0.1667, 0.8333, 0.3615], ["Si", 0.0, 0.0, 0.3615], ["Si", 0.1667, 0.3333, 0.3615], ["Si", 0.3333, 0.6667, 0.3615], ["Si", 0.3333, 0.1667, 0.3615], ["Si", 0.5, 0.5, 0.3615], ["Si", 0.6667, 0.8333, 0.3615], ["Si", 0.5, 1.0, 0.3615], ["Si", 0.6667, 0.3333, 0.3615], ["Si", 0.8333, 0.6667, 0.3615], ["Si", 0.8333, 0.1667, 0.3615], ["C", 0.1667, 0.6667, 0.3484], ["C", 0.3333, 0.0, 0.3484], ["C", 0.1667, 0.1667, 0.3484], ["C", 0.3333, 0.5, 0.3484], ["C", 0.5, 0.8333, 0.3484], ["C", 0.5, 0.3333, 0.3484], ["C", 0.6667, 0.6667, 0.3484], ["C", 0.8333, 0.0, 0.3484], ["C", 0.6667, 0.1667, 0.3484], ["C", 0.8333, 0.5, 0.3484], ["C", 0.0, 0.8333, 0.3484], ["C", 0.0, 0.3333, 0.3484], ["H", 0.1667, 0.6667, 0.326], ["H", 0.3333, 0.0, 0.326], ["H", 0.1667, 0.1667, 0.326], ["H", 0.3333, 0.5, 0.326], ["H", 0.5, 0.8333, 0.326], ["H", 0.5, 0.3333, 0.326], ["H", 0.6667, 0.6667, 0.326], ["H", 0.8333, 0.0, 0.326], ["H", 0.6667, 0.1667, 0.326], ["H", 0.8333, 0.5, 0.326], ["H", 0.0, 0.8333, 0.326], ["H", 0.0, 0.3333, 0.326], ["Si", 0.0011, 0.5024, 0.9998], ["Si", 0.1693, 0.8351, 0.0086], ["Si", 0.0009, 0.0096, 0.0008], ["Si", 0.1719, 0.3384, 0.9977], ["Si", 0.339, 0.6739, 0.9998], ["Si", 0.3266, 0.1606, 0.9995], ["Si", 0.5033, 0.5068, 0.9973], ["Si", 0.6679, 0.8421, 0.9962], ["Si", 0.502, 0.0015, 0.0001], ["Si", 0.6614, 0.3331, 0.0003], ["Si", 0.8333, 0.6697, 0.9969], ["Si", 0.8357, 0.1772, 0.9994], ["C", 0.168, 0.6676, 0.0138], ["C", 0.3361, 0.0013, 0.0144], ["C", 0.1671, 0.1704, 0.0134], ["C", 0.3366, 0.5052, 0.0122], ["C", 0.5043, 0.8376, 0.0131], ["C", 0.4948, 0.3333, 0.012], ["C", 0.6703, 0.6744, 0.0109], ["C", 0.8328, 0.0051, 0.0126], ["C", 0.6659, 0.1695, 0.0131], ["C", 0.8319, 0.5028, 0.0126], ["C", 0.0012, 0.8378, 0.0117], ["C", 0.0047, 0.3386, 0.0129], ["Si", 0.167, 0.6656, 0.0535], ["Si", 0.3349, 0.0011, 0.0537], ["Si", 0.1667, 0.1684, 0.0524], ["Si", 0.3343, 0.5007, 0.0517], ["Si", 0.502, 0.8338, 0.0522], ["Si", 0.4988, 0.3339, 0.0518], ["Si", 0.6669, 0.668, 0.0511], ["Si", 0.8326, 0.0008, 0.052], ["Si", 0.667, 0.1672, 0.0524], ["Si", 0.8322, 0.5001, 0.052], ["Si", 0.9988, 0.8337, 0.0529], ["Si", 0.0009, 0.3339, 0.052], ["C", 0.1667, 0.5, 0.0655], ["C", 0.3333, 0.8333, 0.0655], ["C", 0.1667, 1.0, 0.0655], ["C", 0.3333, 0.3333, 0.0655], ["C", 0.5, 0.6667, 0.0655], ["C", 0.5, 0.1667, 0.0655], ["C", 0.6667, 0.5, 0.0655], ["C", 0.8333, 0.8333, 0.0655], ["C", 0.6667, 1.0, 0.0655], ["C", 0.8333, 0.3333, 0.0655], ["C", 0.0, 0.6667, 0.0655], ["C", 0.0, 0.1667, 0.0655], ["Si", 0.1667, 0.5, 0.105], ["Si", 0.3333, 0.8333, 0.105], ["Si", 0.1667, 1.0, 0.105], ["Si", 0.3333, 0.3333, 0.105], ["Si", 0.5, 0.6667, 0.105], ["Si", 0.5, 0.1667, 0.105], ["Si", 0.6667, 0.5, 0.105], ["Si", 0.8333, 0.8333, 0.105], ["Si", 0.6667, 1.0, 0.105], ["Si", 0.8333, 0.3333, 0.105], ["Si", 0.0, 0.6667, 0.105], ["Si", 0.0, 0.1667, 0.105], ["C", 0.1667, 0.6667, 0.1182], ["C", 0.3333, 0.0, 0.1182], ["C", 0.1667, 0.1667, 0.1182], ["C", 0.3333, 0.5, 0.1182], ["C", 0.5, 0.8333, 0.1182], ["C", 0.5, 0.3333, 0.1182], ["C", 0.6667, 0.6667, 0.1182], ["C", 0.8333, 0.0, 0.1182], ["C", 0.6667, 0.1667, 0.1182], ["C", 0.8333, 0.5, 0.1182], ["C", 0.0, 0.8333, 0.1182], ["C", 0.0, 0.3333, 0.1182], ["Si", 0.1667, 0.6667, 0.1576], ["Si", 0.3333, 0.0, 0.1576], ["Si", 0.1667, 0.1667, 0.1576], ["Si", 0.3333, 0.5, 0.1576], ["Si", 0.5, 0.8333, 0.1576], ["Si", 0.5, 0.3333, 0.1576], ["Si", 0.6667, 0.6667, 0.1576], ["Si", 0.8333, 0.0, 0.1576], ["Si", 0.6667, 0.1667, 0.1576], ["Si", 0.8333, 0.5, 0.1576], ["Si", 0.0, 0.8333, 0.1576], ["Si", 0.0, 0.3333, 0.1576], ["C", 1.0, 0.5, 0.1706], ["C", 0.1667, 0.8333, 0.1706], ["C", 0.0, 0.0, 0.1706], ["C", 0.1667, 0.3333, 0.1706], ["C", 0.3333, 0.6667, 0.1706], ["C", 0.3333, 0.1667, 0.1706], ["C", 0.5, 0.5, 0.1706], ["C", 0.6667, 0.8333, 0.1706], ["C", 0.5, 1.0, 0.1706], ["C", 0.6667, 0.3333, 0.1706], ["C", 0.8333, 0.6667, 0.1706], ["C", 0.8333, 0.1667, 0.1706], ["Si", 1.0, 0.5, 0.2101], ["Si", 0.1667, 0.8333, 0.2101], ["Si", 0.0, 0.0, 0.2101], ["Si", 0.1667, 0.3333, 0.2101], ["Si", 0.3333, 0.6667, 0.2101], ["Si", 0.3333, 0.1667, 0.2101], ["Si", 0.5, 0.5, 0.2101], ["Si", 0.6667, 0.8333, 0.2101], ["Si", 0.5, 1.0, 0.2101], ["Si", 0.6667, 0.3333, 0.2101], ["Si", 0.8333, 0.6667, 0.2101], ["Si", 0.8333, 0.1667, 0.2101], ["C", 0.1667, 0.6667, 0.2232], ["C", 0.3333, 0.0, 0.2232], ["C", 0.1667, 0.1667, 0.2232], ["C", 0.3333, 0.5, 0.2232], ["C", 0.5, 0.8333, 0.2232], ["C", 0.5, 0.3333, 0.2232], ["C", 0.6667, 0.6667, 0.2232], ["C", 0.8333, 0.0, 0.2232], ["C", 0.6667, 0.1667, 0.2232], ["C", 0.8333, 0.5, 0.2232], ["C", 0.0, 0.8333, 0.2232], ["C", 0.0, 0.3333, 0.2232], ["H", 0.1667, 0.6667, 0.2455], ["H", 0.3333, 0.0, 0.2455], ["H", 0.1667, 0.1667, 0.2455], ["H", 0.3333, 0.5, 0.2455], ["H", 0.5, 0.8333, 0.2455], ["H", 0.5, 0.3333, 0.2455], ["H", 0.6667, 0.6667, 0.2455], ["H", 0.8333, 0.0, 0.2455], ["H", 0.6667, 0.1667, 0.2455], ["H", 0.8333, 0.5, 0.2455], ["H", 0.0, 0.8333, 0.2455], ["H", 0.0, 0.3333, 0.2455], ["O", 0.5485, 0.0815, 0.6913], ["O", 0.6121, 0.657, 0.8728], ["O", 0.8597, 0.5457, 0.6576], ["Ta", 0.7049, 0.5197, 0.6328], ["O", 0.2628, 0.6218, 0.7622], ["O", 0.8322, 0.653, 0.6049], ["N", 0.4382, 0.7025, 0.664], ["O", 0.9926, 0.0098, 0.9661], ["N", 0.6966, 0.6966, 0.6492], ["O", 0.0973, 0.1662, 0.8496], ["Ta", 0.6063, 0.1303, 0.7653], ["Sr", 0.7964, 0.1092, 0.7018], ["O", 0.2342, 0.7393, 0.6962], ["N", 0.3583, 0.2334, 0.6944], ["Ta", 0.4601, 0.7301, 0.7564], ["O", 0.8167, 0.1462, 0.8395], ["Sr", 0.6073, 0.6731, 0.6989], ["Sr", 0.2095, 0.0433, 0.6389], ["O", 0.3789, 0.1579, 0.6052], ["N", 0.4528, 0.9321, 0.773], ["O", 0.1363, 0.2694, 0.7339], ["O", 0.1442, 0.9898, 0.7371], ["Sr", 0.1814, 0.5168, 0.9321], ["O", 0.0218, 0.7945, 0.8934], ["Ta", 0.4982, 0.662, 0.6279], ["Ta", 0.188, 0.2532, 0.697], ["N", 0.8205, 0.8897, 0.7309], ["O", 0.5656, 0.2263, 0.8594], ["N", 0.3524, 0.1146, 0.8124], ["Ta", 0.9769, 0.1765, 0.8214], ["N", 0.0047, 0.5133, 0.9646], ["O", 0.2148, 0.097, 0.9037], ["Sr", 0.0207, 0.3937, 0.752], ["N", 0.9212, 0.0967, 0.9076], ["O", 0.3011, 0.1202, 0.9669], ["Ta", 0.8752, 0.5376, 0.7009], ["O", 0.0649, 0.355, 0.8034], ["N", 0.7783, 0.124, 0.7551], ["Sr", 0.7303, 0.6882, 0.8338], ["O", 0.5041, 0.8227, 0.721], ["Sr", 0.6576, 0.6766, 0.9232], ["O", 0.6741, 0.4723, 0.7072], ["Ta", 0.5409, 0.2582, 0.6953], ["O", 0.2832, 0.8289, 0.9222], ["Ta", 0.8336, 0.4912, 0.9491], ["Ta", 0.8517, 0.0425, 0.9466], ["Sr", 0.1651, 0.7757, 0.7426], ["N", 0.0405, 0.0682, 0.6819], ["O", 0.1641, 0.8441, 0.6061], ["Ta", 0.8026, 0.9004, 0.6343], ["O", 0.441, 0.6903, 0.9175], ["N", 0.337, 0.8212, 0.8371], ["Sr", 0.3698, 0.3103, 0.937], ["O", 0.5135, 0.5137, 0.9638], ["O", 0.8118, 0.157, 0.6054], ["Ta", 0.1048, 0.1726, 0.8897], ["O", 0.5048, 0.5871, 0.7468], ["O", 0.1911, 0.3892, 0.6742], ["N", 0.6461, 0.8338, 0.6068], ["N", 0.7566, 0.011, 0.6559], ["Sr", 1.0, 0.3006, 0.6377], ["Sr", 0.3503, 0.9824, 0.8792], ["Sr", 0.6683, 0.4833, 0.7622], ["O", 0.916, 0.5503, 0.7409], ["Ta", 0.4599, 0.8586, 0.936], ["O", 0.6307, 0.8083, 0.7832], ["O", 0.0088, 0.4928, 0.6067], ["O", 0.5652, 0.4521, 0.8117], ["O", 0.1864, 0.3392, 0.9643], ["Sr", 0.3885, 0.6421, 0.87], ["O", 0.9056, 0.3778, 0.6976], ["Sr", 0.7522, 0.2044, 0.8858], ["O", 0.1725, 0.3202, 0.607], ["Sr", 0.1136, 0.8928, 0.9403], ["N", 0.953, 0.0339, 0.7935], ["O", 0.1084, 0.5698, 0.8754], ["Sr", 0.5921, 0.1217, 0.6303], ["N", 0.5162, 0.5045, 0.6105], ["Ta", 0.958, 0.6085, 0.8818], ["O", 0.4886, 0.9943, 0.9667], ["O", 0.9776, 0.9886, 0.6086], ["Sr", 0.2139, 0.1649, 0.7721], ["Sr", 0.1388, 0.6751, 0.6401], ["O", 0.6608, 0.3364, 0.9658], ["O", 0.8841, 0.5869, 0.8456], ["Ta", 0.4147, 0.8489, 0.6823], ["Ta", 0.7995, 0.9618, 0.7664], ["O", 0.6833, 0.362, 0.6058], ["O", 0.3441, 0.6671, 0.606], ["N", 0.6725, 0.8678, 0.9593], ["O", 0.5637, 0.2372, 0.7384], ["O", 0.594, 0.3309, 0.6582], ["N", 0.8286, 0.4698, 0.909], ["N", 0.8429, 0.1895, 0.964], ["N", 0.9796, 0.7504, 0.6976], ["Ta", 0.9948, 0.9225, 0.7111], ["Ta", 0.541, 0.2707, 0.8228], ["O", 0.3617, 0.9247, 0.652], ["O", 0.3392, 0.6949, 0.9667], ["O", 0.2233, 0.3646, 0.8981], ["O", 0.5658, 0.9975, 0.9081], ["Ta", 0.3254, 0.9172, 0.8058], ["Sr", 0.0882, 0.5862, 0.8218], ["N", 0.6708, 0.2654, 0.7948], ["O", 0.1378, 0.7928, 0.7926], ["N", 0.8455, 0.67, 0.9608]]}, "structure_after_r2scan": {"lattice_angstrom": [[9.228, 5.328, 0.0], [-9.228, 5.328, 0.0], [0.0, 0.0, 47.945]], "sites_fractional": [["Si", 0.001, 0.4946, 0.5732], ["Si", 0.1633, 0.8311, 0.5726], ["Si", 0.997, 0.9967, 0.5732], ["Si", 0.1672, 0.327, 0.574], ["Si", 0.3288, 0.6611, 0.5713], ["Si", 0.3428, 0.1657, 0.5728], ["Si", 0.5, 0.4964, 0.5735], ["Si", 0.6655, 0.8321, 0.5708], ["Si", 0.4968, 0.9969, 0.5627], ["Si", 0.6691, 0.34, 0.5714], ["Si", 0.8347, 0.6638, 0.5708], ["Si", 0.8318, 0.1646, 0.5722], ["C", 0.1654, 0.665, 0.5592], ["C", 0.3301, 0.9956, 0.5575], ["C", 0.1688, 0.161, 0.5603], ["C", 0.3333, 0.4968, 0.5595], ["C", 0.4974, 0.8292, 0.5578], ["C", 0.5016, 0.3345, 0.5584], ["C", 0.6662, 0.6647, 0.5589], ["C", 0.8326, 0.9985, 0.5588], ["C", 0.6648, 0.1675, 0.5588], ["C", 0.8367, 0.499, 0.5581], ["C", 0.9985, 0.8325, 0.5589], ["C", 0.0002, 0.329, 0.559], ["Si", 0.1656, 0.6656, 0.5197], ["Si", 0.3316, 0.999, 0.5181], ["Si", 0.1669, 0.1656, 0.5203], ["Si", 0.3328, 0.4985, 0.5198], ["Si", 0.4991, 0.8316, 0.5179], ["Si", 0.5, 0.3345, 0.5193], ["Si", 0.6666, 0.6659, 0.5194], ["Si", 0.8344, 0.9999, 0.5194], ["Si", 0.667, 0.168, 0.5184], ["Si", 0.8342, 0.5001, 0.5192], ["Si", 0.9995, 0.8332, 0.5195], ["Si", 0.0007, 0.3326, 0.5199], ["C", 0.1667, 0.5, 0.506], ["C", 0.3333, 0.8333, 0.506], ["C", 0.1667, 1.0, 0.506], ["C", 0.3333, 0.3333, 0.506], ["C", 0.5, 0.6667, 0.506], ["C", 0.5, 0.1667, 0.506], ["C", 0.6667, 0.5, 0.506], ["C", 0.8333, 0.8333, 0.506], ["C", 0.6667, 1.0, 0.506], ["C", 0.8333, 0.3333, 0.506], ["C", 0.0, 0.6667, 0.506], ["C", 0.0, 0.1667, 0.506], ["Si", 0.1667, 0.5, 0.4665], ["Si", 0.3333, 0.8333, 0.4665], ["Si", 0.1667, 1.0, 0.4665], ["Si", 0.3333, 0.3333, 0.4665], ["Si", 0.5, 0.6667, 0.4665], ["Si", 0.5, 0.1667, 0.4665], ["Si", 0.6667, 0.5, 0.4665], ["Si", 0.8333, 0.8333, 0.4665], ["Si", 0.6667, 1.0, 0.4665], ["Si", 0.8333, 0.3333, 0.4665], ["Si", 0.0, 0.6667, 0.4665], ["Si", 0.0, 0.1667, 0.4665], ["C", 0.1667, 0.6667, 0.4534], ["C", 0.3333, 0.0, 0.4534], ["C", 0.1667, 0.1667, 0.4534], ["C", 0.3333, 0.5, 0.4534], ["C", 0.5, 0.8333, 0.4534], ["C", 0.5, 0.3333, 0.4534], ["C", 0.6667, 0.6667, 0.4534], ["C", 0.8333, 0.0, 0.4534], ["C", 0.6667, 0.1667, 0.4534], ["C", 0.8333, 0.5, 0.4534], ["C", 0.0, 0.8333, 0.4534], ["C", 0.0, 0.3333, 0.4534], ["Si", 0.1667, 0.6667, 0.414], ["Si", 0.3333, 0.0, 0.414], ["Si", 0.1667, 0.1667, 0.414], ["Si", 0.3333, 0.5, 0.414], ["Si", 0.5, 0.8333, 0.414], ["Si", 0.5, 0.3333, 0.414], ["Si", 0.6667, 0.6667, 0.414], ["Si", 0.8333, 0.0, 0.414], ["Si", 0.6667, 0.1667, 0.414], ["Si", 0.8333, 0.5, 0.414], ["Si", 0.0, 0.8333, 0.414], ["Si", 0.0, 0.3333, 0.414], ["C", 1.0, 0.5, 0.401], ["C", 0.1667, 0.8333, 0.401], ["C", 0.0, 0.0, 0.401], ["C", 0.1667, 0.3333, 0.401], ["C", 0.3333, 0.6667, 0.401], ["C", 0.3333, 0.1667, 0.401], ["C", 0.5, 0.5, 0.401], ["C", 0.6667, 0.8333, 0.401], ["C", 0.5, 1.0, 0.401], ["C", 0.6667, 0.3333, 0.401], ["C", 0.8333, 0.6667, 0.401], ["C", 0.8333, 0.1667, 0.401], ["Si", 1.0, 0.5, 0.3615], ["Si", 0.1667, 0.8333, 0.3615], ["Si", 0.0, 0.0, 0.3615], ["Si", 0.1667, 0.3333, 0.3615], ["Si", 0.3333, 0.6667, 0.3615], ["Si", 0.3333, 0.1667, 0.3615], ["Si", 0.5, 0.5, 0.3615], ["Si", 0.6667, 0.8333, 0.3615], ["Si", 0.5, 1.0, 0.3615], ["Si", 0.6667, 0.3333, 0.3615], ["Si", 0.8333, 0.6667, 0.3615], ["Si", 0.8333, 0.1667, 0.3615], ["C", 0.1667, 0.6667, 0.3484], ["C", 0.3333, 0.0, 0.3484], ["C", 0.1667, 0.1667, 0.3484], ["C", 0.3333, 0.5, 0.3484], ["C", 0.5, 0.8333, 0.3484], ["C", 0.5, 0.3333, 0.3484], ["C", 0.6667, 0.6667, 0.3484], ["C", 0.8333, 0.0, 0.3484], ["C", 0.6667, 0.1667, 0.3484], ["C", 0.8333, 0.5, 0.3484], ["C", 0.0, 0.8333, 0.3484], ["C", 0.0, 0.3333, 0.3484], ["H", 0.1667, 0.6667, 0.326], ["H", 0.3333, 0.0, 0.326], ["H", 0.1667, 0.1667, 0.326], ["H", 0.3333, 0.5, 0.326], ["H", 0.5, 0.8333, 0.326], ["H", 0.5, 0.3333, 0.326], ["H", 0.6667, 0.6667, 0.326], ["H", 0.8333, 0.0, 0.326], ["H", 0.6667, 0.1667, 0.326], ["H", 0.8333, 0.5, 0.326], ["H", 0.0, 0.8333, 0.326], ["H", 0.0, 0.3333, 0.326], ["Si", 0.0005, 0.5014, 1.0], ["Si", 0.1687, 0.8342, 0.0087], ["Si", 0.0004, 0.0081, 0.0009], ["Si", 0.1708, 0.3371, 0.9982], ["Si", 0.3374, 0.6721, 0.0001], ["Si", 0.3256, 0.1592, 0.9997], ["Si", 0.5017, 0.5047, 0.9975], ["Si", 0.6656, 0.8394, 0.9966], ["Si", 0.5003, 0.9996, 0.0003], ["Si", 0.6601, 0.331, 0.0005], ["Si", 0.8319, 0.6685, 0.9972], ["Si", 0.8349, 0.1756, 0.9995], ["C", 0.1671, 0.6668, 0.0139], ["C", 0.3352, 0.0004, 0.0146], ["C", 0.1662, 0.1692, 0.0134], ["C", 0.3356, 0.504, 0.0123], ["C", 0.5026, 0.836, 0.0133], ["C", 0.4943, 0.3321, 0.012], ["C", 0.6688, 0.6725, 0.011], ["C", 0.832, 0.0035, 0.0126], ["C", 0.6651, 0.1681, 0.0131], ["C", 0.8309, 0.5013, 0.0126], ["C", 0.0002, 0.8365, 0.0117], ["C", 0.0037, 0.3374, 0.0129], ["Si", 0.1669, 0.6656, 0.0535], ["Si", 0.3347, 0.0007, 0.0538], ["Si", 0.1666, 0.1682, 0.0523], ["Si", 0.3342, 0.5006, 0.0517], ["Si", 0.5017, 0.8335, 0.0522], ["Si", 0.4984, 0.3334, 0.0517], ["Si", 0.6665, 0.6676, 0.0512], ["Si", 0.8324, 0.0007, 0.052], ["Si", 0.6668, 0.1667, 0.0523], ["Si", 0.8319, 0.4997, 0.052], ["Si", 0.9989, 0.8335, 0.053], ["Si", 0.0006, 0.3336, 0.052], ["C", 0.1667, 0.5, 0.0655], ["C", 0.3333, 0.8333, 0.0655], ["C", 0.1667, 1.0, 0.0655], ["C", 0.3333, 0.3333, 0.0655], ["C", 0.5, 0.6667, 0.0655], ["C", 0.5, 0.1667, 0.0655], ["C", 0.6667, 0.5, 0.0655], ["C", 0.8333, 0.8333, 0.0655], ["C", 0.6667, 1.0, 0.0655], ["C", 0.8333, 0.3333, 0.0655], ["C", 0.0, 0.6667, 0.0655], ["C", 0.0, 0.1667, 0.0655], ["Si", 0.1667, 0.5, 0.105], ["Si", 0.3333, 0.8333, 0.105], ["Si", 0.1667, 1.0, 0.105], ["Si", 0.3333, 0.3333, 0.105], ["Si", 0.5, 0.6667, 0.105], ["Si", 0.5, 0.1667, 0.105], ["Si", 0.6667, 0.5, 0.105], ["Si", 0.8333, 0.8333, 0.105], ["Si", 0.6667, 1.0, 0.105], ["Si", 0.8333, 0.3333, 0.105], ["Si", 0.0, 0.6667, 0.105], ["Si", 0.0, 0.1667, 0.105], ["C", 0.1667, 0.6667, 0.1182], ["C", 0.3333, 0.0, 0.1182], ["C", 0.1667, 0.1667, 0.1182], ["C", 0.3333, 0.5, 0.1182], ["C", 0.5, 0.8333, 0.1182], ["C", 0.5, 0.3333, 0.1182], ["C", 0.6667, 0.6667, 0.1182], ["C", 0.8333, 0.0, 0.1182], ["C", 0.6667, 0.1667, 0.1182], ["C", 0.8333, 0.5, 0.1182], ["C", 0.0, 0.8333, 0.1182], ["C", 0.0, 0.3333, 0.1182], ["Si", 0.1667, 0.6667, 0.1576], ["Si", 0.3333, 0.0, 0.1576], ["Si", 0.1667, 0.1667, 0.1576], ["Si", 0.3333, 0.5, 0.1576], ["Si", 0.5, 0.8333, 0.1576], ["Si", 0.5, 0.3333, 0.1576], ["Si", 0.6667, 0.6667, 0.1576], ["Si", 0.8333, 0.0, 0.1576], ["Si", 0.6667, 0.1667, 0.1576], ["Si", 0.8333, 0.5, 0.1576], ["Si", 0.0, 0.8333, 0.1576], ["Si", 0.0, 0.3333, 0.1576], ["C", 1.0, 0.5, 0.1706], ["C", 0.1667, 0.8333, 0.1706], ["C", 0.0, 0.0, 0.1706], ["C", 0.1667, 0.3333, 0.1706], ["C", 0.3333, 0.6667, 0.1706], ["C", 0.3333, 0.1667, 0.1706], ["C", 0.5, 0.5, 0.1706], ["C", 0.6667, 0.8333, 0.1706], ["C", 0.5, 1.0, 0.1706], ["C", 0.6667, 0.3333, 0.1706], ["C", 0.8333, 0.6667, 0.1706], ["C", 0.8333, 0.1667, 0.1706], ["Si", 1.0, 0.5, 0.2101], ["Si", 0.1667, 0.8333, 0.2101], ["Si", 0.0, 0.0, 0.2101], ["Si", 0.1667, 0.3333, 0.2101], ["Si", 0.3333, 0.6667, 0.2101], ["Si", 0.3333, 0.1667, 0.2101], ["Si", 0.5, 0.5, 0.2101], ["Si", 0.6667, 0.8333, 0.2101], ["Si", 0.5, 1.0, 0.2101], ["Si", 0.6667, 0.3333, 0.2101], ["Si", 0.8333, 0.6667, 0.2101], ["Si", 0.8333, 0.1667, 0.2101], ["C", 0.1667, 0.6667, 0.2232], ["C", 0.3333, 0.0, 0.2232], ["C", 0.1667, 0.1667, 0.2232], ["C", 0.3333, 0.5, 0.2232], ["C", 0.5, 0.8333, 0.2232], ["C", 0.5, 0.3333, 0.2232], ["C", 0.6667, 0.6667, 0.2232], ["C", 0.8333, 0.0, 0.2232], ["C", 0.6667, 0.1667, 0.2232], ["C", 0.8333, 0.5, 0.2232], ["C", 0.0, 0.8333, 0.2232], ["C", 0.0, 0.3333, 0.2232], ["H", 0.1667, 0.6667, 0.2455], ["H", 0.3333, 0.0, 0.2455], ["H", 0.1667, 0.1667, 0.2455], ["H", 0.3333, 0.5, 0.2455], ["H", 0.5, 0.8333, 0.2455], ["H", 0.5, 0.3333, 0.2455], ["H", 0.6667, 0.6667, 0.2455], ["H", 0.8333, 0.0, 0.2455], ["H", 0.6667, 0.1667, 0.2455], ["H", 0.8333, 0.5, 0.2455], ["H", 0.0, 0.8333, 0.2455], ["H", 0.0, 0.3333, 0.2455], ["O", 0.544, 0.076, 0.6916], ["O", 0.6075, 0.649, 0.8734], ["O", 0.8577, 0.5463, 0.6576], ["Ta", 0.7013, 0.5164, 0.6322], ["O", 0.2589, 0.6129, 0.7623], ["O", 0.8316, 0.6528, 0.6051], ["N", 0.4411, 0.7071, 0.6637], ["O", 0.9901, 0.0069, 0.9661], ["N", 0.6922, 0.6919, 0.649], ["O", 0.096, 0.1593, 0.8491], ["Ta", 0.599, 0.1262, 0.7668], ["Sr", 0.7925, 0.1048, 0.7019], ["O", 0.2264, 0.7299, 0.6955], ["N", 0.36, 0.2368, 0.6958], ["Ta", 0.4556, 0.7239, 0.7564], ["O", 0.8134, 0.14, 0.8403], ["Sr", 0.6042, 0.6711, 0.6987], ["Sr", 0.2059, 0.0454, 0.6377], ["O", 0.3794, 0.156, 0.6049], ["N", 0.4508, 0.9211, 0.7735], ["O", 0.1258, 0.2594, 0.7338], ["O", 0.1455, 0.9843, 0.7372], ["Sr", 0.1776, 0.5105, 0.9327], ["O", 0.0222, 0.7914, 0.8931], ["Ta", 0.4963, 0.6608, 0.6278], ["Ta", 0.1856, 0.2506, 0.6971], ["N", 0.8216, 0.891, 0.7313], ["O", 0.559, 0.2171, 0.859], ["N", 0.3641, 0.1118, 0.8085], ["Ta", 0.9729, 0.1717, 0.8219], ["N", 0.0035, 0.5123, 0.9647], ["O", 0.2129, 0.0926, 0.9038], ["Sr", 0.0118, 0.3828, 0.7536], ["N", 0.9198, 0.0923, 0.9077], ["O", 0.2997, 0.1181, 0.9671], ["Ta", 0.8712, 0.5329, 0.7002], ["O", 0.0621, 0.3517, 0.8044], ["N", 0.7665, 0.1153, 0.7556], ["Sr", 0.7242, 0.6817, 0.8343], ["O", 0.497, 0.8172, 0.7212], ["Sr", 0.6546, 0.6722, 0.9239], ["O", 0.6717, 0.4683, 0.7074], ["Ta", 0.5394, 0.2555, 0.6957], ["O", 0.2806, 0.8256, 0.923], ["Ta", 0.8319, 0.4899, 0.9496], ["Ta", 0.8484, 0.0379, 0.9468], ["Sr", 0.1578, 0.7656, 0.7421], ["N", 0.0427, 0.0654, 0.6818], ["O", 0.1632, 0.8446, 0.6058], ["Ta", 0.8, 0.8957, 0.634], ["O", 0.4372, 0.6849, 0.9177], ["N", 0.3323, 0.8156, 0.8371], ["Sr", 0.3635, 0.307, 0.9373], ["O", 0.5108, 0.5096, 0.9639], ["O", 0.8082, 0.156, 0.6052], ["Ta", 0.1021, 0.1666, 0.8894], ["O", 0.5033, 0.5831, 0.7464], ["O", 0.1858, 0.3853, 0.6744], ["N", 0.6418, 0.8317, 0.6067], ["N", 0.759, 0.0086, 0.656], ["Sr", 0.9957, 0.2976, 0.6374], ["Sr", 0.3458, 0.9737, 0.8799], ["Sr", 0.6655, 0.4817, 0.7617], ["O", 0.9131, 0.5412, 0.7403], ["Ta", 0.4574, 0.8533, 0.9366], ["O", 0.6282, 0.7986, 0.7832], ["O", 0.0074, 0.491, 0.6066], ["O", 0.5605, 0.4449, 0.8118], ["O", 0.184, 0.3366, 0.9647], ["Sr", 0.3828, 0.6317, 0.8706], ["O", 0.8941, 0.369, 0.6962], ["Sr", 0.7493, 0.1997, 0.8865], ["O", 0.1701, 0.3168, 0.6071], ["Sr", 0.1102, 0.891, 0.9406], ["N", 0.9505, 0.0326, 0.7932], ["O", 0.1038, 0.5631, 0.8754], ["Sr", 0.5883, 0.1189, 0.6304], ["N", 0.5153, 0.5033, 0.6103], ["Ta", 0.9556, 0.6046, 0.882], ["O", 0.4868, 0.9904, 0.9668], ["O", 0.9752, 0.9858, 0.6084], ["Sr", 0.2117, 0.1592, 0.772], ["Sr", 0.1371, 0.6749, 0.6393], ["O", 0.6602, 0.334, 0.9659], ["O", 0.8777, 0.5792, 0.846], ["Ta", 0.4083, 0.846, 0.6824], ["Ta", 0.7943, 0.9572, 0.7667], ["O", 0.6805, 0.3595, 0.6056], ["O", 0.3432, 0.6661, 0.6058], ["N", 0.6697, 0.8643, 0.9597], ["O", 0.5594, 0.232, 0.7392], ["O", 0.5924, 0.3279, 0.6584], ["N", 0.8275, 0.4672, 0.9095], ["N", 0.8421, 0.1862, 0.964], ["N", 0.9721, 0.7466, 0.6988], ["Ta", 0.9953, 0.9218, 0.7116], ["Ta", 0.5441, 0.2671, 0.8224], ["O", 0.3553, 0.9236, 0.6525], ["O", 0.3371, 0.6905, 0.9669], ["O", 0.2195, 0.359, 0.8977], ["O", 0.5636, 0.9912, 0.9085], ["Ta", 0.3226, 0.9091, 0.8052], ["Sr", 0.0842, 0.5815, 0.8224], ["N", 0.6796, 0.2677, 0.7953], ["O", 0.1339, 0.7869, 0.7926], ["N", 0.8431, 0.6684, 0.961]]}, "definitions": "The barrier for holes is the channel's valence edge less the insulator's, and that for electrons is the insulator's conduction edge less the channel's. By our own rule, the glass's valence edge passes over one filled level for every 20 anions, which in oxides usually puts it 0.2 to 0.7 eV under the highest, and with nitrogen can put it further. Its conduction edge passes over up to as many empty levels that are spread over fewer than ten atoms.", "run_times": ["r²SCAN and HSE06 on the channel's crystal (8 atoms): 8 s on 16 vCPUs (Intel Xeon).", "melt, quench and vibrations of the glass with PET-MAD, 6 runs (101 atoms): 1,736 to 1,939 s each on 4 vCPUs (AMD EPYC).", "r²SCAN relaxation of the glass in the DFT code, 6 runs (101 atoms): 140 to 644 s each on 16 vCPUs (AMD EPYC, Intel Xeon).", "levels of the glass in the DFT code, once with HSE06 and twice with dielectric-dependent PBE0, 6 runs (101 atoms): 223 to 635 s each on 16 vCPUs (AMD EPYC, Intel Xeon).", "melt and quench of the insulator on the channel with PET-MAD, 10 runs (274 atoms): 1,279 to 1,775 s each on 16 vCPUs (AMD EPYC).", "r²SCAN relaxation of the stack in the DFT code, 10 runs (370 atoms): 214 to 928 s each on 16 vCPUs (AMD EPYC, Intel Xeon)."]}